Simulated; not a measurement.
{"formula": "HfTiP", "space_group": "Pnma", "property": "magnetic ground state among collinear orders", "method": {"name": "r²SCAN", "program": "dft", "known_error": "On metals with no moment on V to Ni or in an f shell in our tests, it told rightly whether a magnet has a net moment or is an antiferromagnet in 4 of 7, gave moments to 7 of 18 that have no magnetic order, and made weak magnets' moments several times too large. Its competing phases and elements may have used any of our builds. Put on one zero, their energies agreed within 0.13 meV per atom in nine of ten, but about one magnetic run in fifty ended in another state."}, "notes": ["The moments are spins alone, and a site's is that within a sphere whose radius is about 0.4 of its atom's shortest bond.", "The values leave out spin–orbit coupling."], "caution": "Some of these results are doubtful; see the notes after them.", "values": {"magnetic_order": "ferromagnetic", "kind_of_order_is_decided_in_this_method": false, "net_moment_μB_per_formula_unit": 0.2, "magnetisation_T": 0.049, "site_moments_μB": {"Ti": 0.13}, "spin_polarisation_at_fermi_level_percent": -36, "list_of_orders": [{"order": "parallel spins", "energy_meV_per_magnetic_atom": 0}, {"order": "no moments", "energy_meV_per_magnetic_atom": 0.4}]}, "structure": {"cell": {"a": 6.705, "b": 3.54, "c": 8.123}, "sites": [["Hf", "4c", 0.0379, 0.25, 0.168], ["Ti", "4c", 0.1346, 0.25, 0.5589], ["P", "4c", 0.2605, 0.25, 0.8596]], "relaxed_in": "r²SCAN", "starting_structure": "a calculated one from the Open Quantum Materials Database"}, "ground_state": {"method": "r²SCAN", "program": "dft", "energy_above_hull_meV_per_atom": 0}, "notes_on_the_results": {"notes": ["By their coarse meshes of k-points, the list's energies can be several meV off.", "The polarisation is averaged over about 0.1 eV, and is negative since it favours the minority spin.", "The magnetic order is undecided, since the lowest states are too close to rank with confidence. The values are for one of them. DFT often gives a metal weak moments that the real one lacks, so this one's may not be real.", "This is the lowest state found from seven collinear starts. The list's distances and energies, per Ti, are from rougher runs with fewer k-points, on the structure relaxed from parallel spins. With the full k-points, and relaxed only where that promised a gain, the best other state lies 0.5 meV per Ti higher.", "Its states at the Fermi level have no value with spin–orbit coupling, since the ground state and the further runs with it and without it don't all have the same net moment, which may or may not be the coupling's doing."]}}